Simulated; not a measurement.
{"formula": "Sr2ScWO6", "space_group": "P2_1/c", "property": "electric field gradients and quadrupole couplings", "method": {"name": "r²SCAN+U (U = 3 eV on W)", "program": "dft", "known_error": "In our tests on 74 crystals, none a known magnet or with a U, 83 quadrupole couplings lay typically 10% from the measured ones, but small ones can be far off, and in four salts with nearly degenerate d orbitals Fe's Mössbauer splittings were mostly 1.6 to 3 times too large."}, "notes": ["The gradients are for atoms at rest. Vzz is the tensor's principal value of largest size. A coupling is the size of eQVzz/h, for the isotope's tabulated quadrupole moment Q (Stone, IAEA, INDC(NDS)-0833, 2021). A site's number counts its element's sites in the structure's order.", "Spin–orbit coupling is left out, which can move the gradients at and beside W. In our tests it moved some heavy elements' by next to nothing, and Bi's in Bi₂Se₃ by over half.", "We haven't compared a gradient at W with measurement, so the known error doesn't cover it.", "The gradients are those of the magnetic state, whose order, uneven filling of the orbitals or slight distortion can give a site a gradient or an asymmetry that the structure's symmetry forbids. Where it makes a site's atoms differ, the largest is given. An NQR line leaves out the hyperfine field of that order, which would split it.", "The remaining notes are on the crystal's structure and ground state.", "The gap in r²SCAN+U may be too narrow, but a U on Mo or W can also open a gap in a crystal that is really a metal.", "The magnetic orders were compared without spin–orbit coupling, which is strong on W, and can change which is lowest.", "r²SCAN+U can choose the wrong magnetic order, or give one to a crystal that really has none.", "A U can give moments to a compound with one d electron that really has none, as it does the metal SrVO₃, and VO₂, whose ions really pair."], "caution": "Some of these results are doubtful; see the notes after them.", "values": {"sites": {"Sr": {"Vzz_1e21_V_per_m2": -3.97, "asymmetry": 0.72, "isotope": "87Sr", "quadrupole_coupling_size_MHz": 29.3, "highest_NQR_line_MHz": 4.67}, "Sc": {"Vzz_1e21_V_per_m2": 2.75, "asymmetry": 0.41, "Vzz_axis": "towards a neighbouring O", "isotope": "45Sc", "quadrupole_coupling_size_MHz": 14.6, "highest_NQR_line_MHz": 3.08}, "W": {"Vzz_1e21_V_per_m2": 13.0, "asymmetry": 0.29}, "O1": {"Vzz_1e21_V_per_m2": 2.34, "asymmetry": 0.96, "isotope": "17O", "quadrupole_coupling_size_MHz": 1.45, "highest_NQR_line_MHz": 0.386}, "O2": {"Vzz_1e21_V_per_m2": -0.72, "asymmetry": 0.92, "isotope": "17O", "quadrupole_coupling_size_MHz": 0.447, "highest_NQR_line_MHz": 0.12}, "O3": {"Vzz_1e21_V_per_m2": 2.48, "asymmetry": 0.76, "isotope": "17O", "quadrupole_coupling_size_MHz": 1.53, "highest_NQR_line_MHz": 0.422}}}, "structure": {"cell": {"a": 5.67, "b": 5.654, "c": 9.85, "beta": 124.75}, "sites": [["Sr", "4e", 0.2462, 0.0214, 0.7479], ["Sc", "2a", 0, 0, 0], ["W", "2d", 0.5, 0, 0.5], ["O", "4e", 0.1945, 0.2144, 0.4722], ["O", "4e", 0.268, 0.7323, 0.4734], ["O", "4e", 0.3064, 0.0082, 0.2546]], "relaxed_in": "r²SCAN+U (U = 3 eV on W)", "starting_structure": "a calculated one from the Alexandria database"}, "ground_state": {"method": "r²SCAN+U", "program": "dft", "energy_above_hull_meV_per_atom": 0, "magnetic_order": "antiferromagnetic"}, "notes_on_the_results": {"notes": ["Where the asymmetry is near 1, Vzz's sign and axis say little.", "The remaining notes are on the crystal's structure and ground state.", "The crystal's relaxation began in space group P-1 with 20 atoms in the primitive cell, and ended within 0.03 Å of the higher symmetry of space group P2_1/c.", "The lowest calculated mixture of competing phases rests on the fitted energy of W, with which that metal's compounds are usually off by 0.1 eV for each of its atoms, and seldom by over 0.3. Alloys and other metal-rich compounds of W are left out in r²SCAN+U, and one of them might lower the mixture.", "Relaxing the crystal in its magnetic order failed or led to another order, so its structure is not its own minimum.", "The electrons with a U may settle in several states, and this is the lowest that a search found in this cell."]}, "run_times": {"this_property": ["r²SCAN+U single point with electric field gradients (40 atoms, 80 k-points, spin-polarised): 93 s on 16 vCPUs (AMD EPYC)."]}}